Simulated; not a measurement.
{"formula": "Co12Ni17", "space_group": "I-43m", "property": "magnetic ground state among collinear orders", "method": {"name": "r²SCAN", "program": "dft", "known_error": "On metals of V to Ni other than oxides and halides in our tests, it told rightly whether a magnet has a net moment or is an antiferromagnet in 82 of 96, made strong magnets' net moments 14% too large on average, and gave moments to 13 of 22 that have no magnetic order. Its competing phases and elements may have used any of our builds. Put on one zero, their energies agreed within 0.13 meV per atom in nine of ten, but about one magnetic run in fifty ended in another state."}, "notes": ["The moments are spins alone, and a site's is that within a sphere whose radius is about 0.4 of its atom's shortest bond.", "A label such as Ni1 counts that element's sites, in the structure's order.", "Moments that are too large can reverse the polarisation's sign, as they do in iron.", "r²SCAN puts the magnetic metals Cr, Fe and Co too low in energy beside many of their compounds, so one that has been made can seem unstable, most of all where that element is among its competing phases.", "In our tests r²SCAN made most magnetic metals' net moments too large, a few by over half. A weak moment can be several times too large, and even a large one may not be real."], "caution": "Some of these results are doubtful; see the notes after them.", "values": {"magnetic_order": "ferromagnetic", "kind_of_order_is_decided_in_this_method": true, "net_moment_μB_per_formula_unit": 34.21, "magnetisation_T": 1.27, "site_moments_μB": {"Co": 2.0, "Ni1": 0.69, "Ni2": 0.66, "Ni3": 0.78}, "spin_polarisation_at_fermi_level_percent": -67, "list_of_orders": [{"order": "parallel spins", "energy_meV_per_magnetic_atom": 0}, {"order": "spins opposed in none of the Co–Co pairs at 2.22 Å, none at 2.29 Å and all of the Co–Ni3 pairs at 2.41 Å (0.2 to 0.8 μB on Ni)", "energy_meV_per_magnetic_atom": 88}, {"order": "spins opposed in none of the Co–Co pairs at 2.22 Å, 2/3 at 2.29 Å and 1/3 of the Co–Ni3 pairs at 2.41 Å (0.4 to 0.7 μB on Ni)", "energy_meV_per_magnetic_atom": 135}, {"order": "spins opposed in all of the Co–Co pairs at 2.22 Å, 2/3 at 2.29 Å and 1/3 of the Co–Ni3 pairs at 2.41 Å (0.3 to 0.8 μB on only 92% of the Ni)", "energy_meV_per_magnetic_atom": 207}]}, "structure": {"cell": {"a": 8.555}, "sites": [["Co", "24g", 0.0917, 0.0917, 0.7189], ["Ni", "2a", 0, 0, 0], ["Ni", "8c", 0.1756, 0.1756, 0.1756], ["Ni", "24g", 0.1421, 0.1421, 0.46]], "relaxed_in": "r²SCAN", "starting_structure": "a calculated one from the Open Quantum Materials Database"}, "ground_state": {"method": "r²SCAN", "program": "dft", "energy_above_hull_meV_per_atom": 82}, "notes_on_the_results": {"notes": ["By their coarse meshes of k-points, the list's energies can be several meV off.", "The polarisation is averaged over about 0.1 eV, and is negative since it favours the minority spin.", "This is the lowest state found from 13 collinear starts. The list's distances and energies, per Co or Ni atom, are from rougher runs with fewer k-points, on the structure relaxed from parallel spins. With the two compared states relaxed and with the full k-points, the best other state lies 86 meV per Co or Ni atom higher. The list leaves out further states, from +143 up."]}}